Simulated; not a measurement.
{"film": "hydrogenated amorphous carbon (a-C:H) with 36% H", "guest": "Mo", "charge": "0", "method": "Plane-wave PAW DFT in our DFT code, at Γ, in fixed periodic cells with one added atom of the guest. Many starts were proposed by a learned potential, and r²SCAN found every structure here, with a cutoff of 330 eV, coarse grids and a held total spin. Energies are single points at those structures, with a free spin and the program's search for lower electronic states, in r²SCAN, r²SCAN+rVV10 and PBEsol at 570 eV, and in HSE06 and DD-PBE0 at 510 eV. (The cutoffs are smooth, and the program's warnings quote their upper ends, 10% higher.) Another method may prefer another site, spin or path than r²SCAN's. DD-PBE0 is PBE0 with 1/ε∞ of exact exchange, here 0.27. A full shell with a wide gap was tested for a magnetic state only in r²SCAN. There is no spin–orbit coupling, and no thermal or zero-point term. A cell's highest filled and lowest empty Kohn–Sham levels are given where they lie at the guest, shifted for its images, which can put them outside the gap.", "cells": "The film is modelled by 5 periodic cells, with no surface, which were chosen from 12 for a low energy and a wide gap. Each was built from chosen groups, with no dangling bond, by Wooten, Winer and Weaire's bond switching on our own rough springs, at a chosen 1.75 g/cm³, so its chemistry is assumed, and a deposited film has more defects. The learned potential PET-MAD-S 1.6 then relaxed each, with or without a brief anneal, and kept whichever of 20 or more local disturbances lowered it, and r²SCAN+rVV10 relaxed it to zero stress. This record uses 2 of them.", "check_against_measurements": "This film and charge haven't been checked. In the method's main check, which it missed, singly charged ions' barriers in SiO₂ and As₂Se₃ were about a quarter too low. Six looser comparisons were from 56% too low to 31% too high, and four disputed or doubtful measurements were missed by factors of 2 to 9.", "known_errors": "Cells' barriers scatter by a median 21% of their mean. A missed chain leaves a barrier too high, and a missed site too low. Searched twice as hard from another seed, 11 barriers under 2.8 eV moved by a mean of 7% (37% at worst). Higher ones are usually too high: 11 moved by a mean of 12% (39% at worst), mostly downwards. The RPA, at r²SCAN's structures, differed from 113 full shells' barriers by a mean of 4%, and VASP's r²SCAN from 14 barriers by 1%. In cells four times as large, 9 barriers at charge +1 moved by a mean of 1.4%, and 3 other saddles weren't found again. Real films have rarer and deeper traps, and other defects, than a few small cells do.", "film_alone": {"atoms_in_a_cell": {"C": 96, "H": 54}, "density_g_per_cm3": 1.75, "r²SCAN_permittivity_at_Γ_as_a_median_of_three_cells": {"static": 3.82, "optical": 3.73}, "gap_at_Γ_eV": {"r²SCAN": 2.42, "r²SCAN+rVV10": 2.41, "PBEsol": 2.22, "HSE06": 3.15, "DD-PBE0": 4.03}}, "definitions": "A cell's barrier is the highest top on the lowest chain of hops found that takes the guest from its lowest site to a site at least 10 Å away, and counts from the lowest site. The search, in r²SCAN, pulled the guest from the low sites in many directions, ran elastic bands between some of them, converged the saddles that mattered, and relaxed to both sides of each. The other methods were run only at the first site and r²SCAN's one or two highest tops, so they can miss their own highest. It's that atom's own barrier, with no field and no other defect. The charge is the whole cell's, and the barrier has no correction for its images. The film's strain energy is that of its atoms as they stand, with the guest taken away, over the untouched film. Its lasting change compares the last site with the first, each emptied and relaxed. Two of the film's atoms count as bonded up to 0.33 Å over their covalent radii's sum, unless both are Si, Ge, B or P and they share two or more N, O or C neighbours. A bond is listed as broken or made only if their distance also changes by over 0.5 Å, and a metal's contacts with metals, Si or Ge aren't listed.", "this_charge's_mean_energy_over_the_stablest_at_mid-gap_eV": {"r²SCAN": 0.0, "HSE06": 0.0}, "methods_spread_percent_of_r²SCAN's": 6, "methods_agree_on_the_cells'_order": true, "rates": {"about": "log₁₀ of the rate a second of such a move, from each method's mean barrier, with an assumed prefactor of 10¹³ a second, no field, and the film and the charge unchanged. An error of 0.2 eV is 1.5 powers of ten at 400 °C.", "100 °C": {"r²SCAN": -39.3, "r²SCAN+rVV10": -38.6, "PBEsol": -37.8, "HSE06": -40.5, "DD-PBE0": -40.8, "r²SCAN's_slowest_and_fastest_cells": [-47.0, -31.4]}, "400 °C": {"r²SCAN": -16.0, "r²SCAN+rVV10": -15.6, "PBEsol": -15.2, "HSE06": -16.6, "DD-PBE0": -16.8, "r²SCAN's_slowest_and_fastest_cells": [-20.3, -11.6]}}, "by_cell": {"cell 1": {"search": "7 paths that a learned potential proposed, 606 pulls (196 of them drawing together atoms of the film that had lost a bond) and 23 bands met 339 sites and 62 converged saddles, in 32,205 force calls, of which the last 7,261 gained little or nothing.", "r²SCAN": {"lowest_site": {"film's_bonds_changed": {"broken": {"C–H": 3}, "made": {"C–H": 1}}, "neighbours_Å": "H 1.67, H 1.76, C 1.98, C 2.01, C 2.14, C 2.17, H 2.34", "guest's_Bader_charge_e": 1.44, "cell's_moment_μB": 0, "lowest_empty_level": {"over_the_film's_valence_edge_eV": 2.08, "share_on_the_guest": 0.36}, "film's_strain_energy_eV": 6.4, "atoms_within_3.6_Å_of_the_guest_xyz": "H -1.41 0.88 -0.19; H 1.63 0.53 0.38; C -0.58 -1.88 0.26; C -0.71 -1.24 1.42; C -0.23 0.12 -2.12; C 0.54 -1.05 -1.82; H 0.32 2.32 0.09; H 0.28 1.09 -2.13; H 2.38 -1.48 -0.83; C 2.05 -1.15 -1.82; H -0.20 2.53 1.78; H 2.47 -0.15 -1.92; C -0.77 -2.95 -0.76; C -0.35 -2.27 -2.15; C -0.84 -1.09 2.83; C 0.15 3.06 0.89; H -2.29 2.26 0.00; H -0.61 1.07 3.07; C -1.32 -0.10 -3.17; H -2.81 0.18 2.10"}, "highest_top": {"distance_from_the_lowest_site_Å": 9.1, "film's_bonds_changed_since_then": {"broken": {"C–H": 3}, "made": {"C–H": 4}}, "neighbours_Å": "H 1.66, H 1.72, C 2.23, H 2.23, H 2.32, C 2.38", "guest's_Bader_charge_e": 1.03, "cell's_moment_μB": 0.0, "guest's_Hirshfeld_moment_μB": 0.08, "highest_filled_level": {"over_the_film's_valence_edge_eV": 0.85, "share_on_the_guest": 0.52}, "film's_strain_energy_eV": 4.69, "atoms_within_3.6_Å_of_the_guest_xyz": "H 0.81 -0.58 -1.32; H -1.64 -0.26 -0.44; C 0.60 2.14 -0.12; H -1.31 0.38 1.77; C -1.38 -1.44 -1.06; H -0.38 0.80 -2.14; H 1.18 -2.05 -0.15; C -0.72 2.18 -0.61; H 2.28 -0.42 0.88; C 1.79 1.61 -0.71; C 0.91 2.32 1.32; C -0.85 -2.64 -0.70; C -0.86 1.78 -2.13; C -1.31 1.39 2.22; C 0.57 -2.95 -0.36; C 0.13 1.93 2.34; C 2.12 1.33 -2.09; H -2.70 1.03 -1.56; C 3.23 0.14 0.76; C 2.92 1.60 0.33; C -1.79 3.07 0.27"}, "hops": [{"top_eV": 2.29, "neighbours_at_the_top_Å": "H 1.82, H 1.92, C 1.99, C 2.16, C 2.19, C 2.21, H 2.30", "next_site_eV": 0.73, "neighbours_there_Å": "H 1.72, C 1.97, C 2.14, H 2.16, C 2.21", "guest_moves_Å": 3.1, "film's_largest_move_Å": 1.7, "lesser_sites_passed": 3}, {"top_eV": 2.91, "neighbours_at_the_top_Å": "H 1.68, H 1.98, C 2.02, C 2.42", "next_site_eV": 0.96, "neighbours_there_Å": "C 2.11, C 2.15, C 2.15, C 2.15, C 2.18, C 2.27, C 2.29", "guest_moves_Å": 3.6, "film's_largest_move_Å": 2.2, "lesser_sites_passed": 5}, {"top_eV": 2.96, "neighbours_at_the_top_Å": "C 2.09, C 2.12, C 2.18, C 2.22, C 2.26, C 2.35, C 2.65", "next_site_eV": 1.82, "neighbours_there_Å": "H 1.68, H 1.68, C 2.04, C 2.17, C 2.21, C 2.21, C 2.53", "guest_moves_Å": 3.9, "film's_largest_move_Å": 1.2, "lesser_sites_passed": 3}, {"top_eV": 2.96, "neighbours_at_the_top_Å": "C 2.12, C 2.17, C 2.20, C 2.21, C 2.22, C 2.22, C 2.27", "next_site_eV": 1.26, "neighbours_there_Å": "C 2.09, C 2.10, C 2.14, C 2.21, C 2.28, C 2.32", "guest_moves_Å": 2.4, "film's_largest_move_Å": 1.1, "lesser_sites_passed": 2}, {"top_eV": 2.86, "neighbours_at_the_top_Å": "H 1.62, H 1.69, H 2.05, C 2.17, C 2.19, H 2.38, C 2.78", "next_site_eV": 1.03, "neighbours_there_Å": "H 1.69, H 2.07, C 2.16, C 2.20, C 2.21, H 2.31, C 2.37, H 2.38", "guest_moves_Å": 2.9, "film's_largest_move_Å": 2.8, "lesser_sites_passed": 7}, {"neighbours_at_the_top_Å": "H 1.66, H 1.72, C 2.23, H 2.23, H 2.32, C 2.38", "next_site_eV": 1.91, "neighbours_there_Å": "H 1.67, H 1.67, C 2.12, H 2.25, C 2.29, C 2.32, C 2.56", "guest_moves_Å": 4.3, "film's_largest_move_Å": 5.1, "lesser_sites_passed": 8}], "film's_bonds_changed_at_the_end": {"broken": {"C–H": 4}, "made": {"C–H": 4}}, "lasting_change_in_the_film_eV": -0.24}}, "cell 2": {"search": "10 paths that a learned potential proposed, 344 pulls (95 of them drawing together atoms of the film that had lost a bond) and 7 bands met 193 sites and 47 converged saddles, in 18,627 force calls, of which the last 7,451 gained little or nothing.", "r²SCAN": {"lowest_site": {"film's_bonds_changed": {"broken": {"C–C": 2, "C–H": 1}, "made": {"C–H": 1}}, "neighbours_Å": "C 2.10, C 2.18, C 2.18, C 2.23, C 2.26, C 2.29, C 2.29, C 2.34, C 2.36", "guest's_Bader_charge_e": 1.35, "cell's_moment_μB": 0.0, "guest's_Hirshfeld_moment_μB": 0.61, "lowest_empty_level": {"over_the_film's_valence_edge_eV": 1.38, "share_on_the_guest": 0.34}, "film's_strain_energy_eV": 3.52, "atoms_within_3.6_Å_of_the_guest_xyz": "C -0.31 2.06 -0.29; C 0.07 1.51 -1.57; C -1.96 -0.76 -0.59; C 0.89 1.97 0.51; C -1.47 1.65 0.45; C 1.28 0.13 1.89; C -1.11 -1.19 -1.62; C 0.32 -0.90 2.13; C 1.45 1.14 -1.47; H -2.08 -1.49 0.19; H 1.14 -2.22 0.74; C -0.97 -0.49 2.40; C -0.24 -2.28 -1.38; C 1.02 1.70 2.02; H -0.57 1.42 -2.43; H -1.11 -0.74 -2.60; C 0.55 -2.34 1.67; C 2.08 2.06 -0.44; H -1.04 0.50 2.79; H 1.99 0.76 -2.32; H 1.18 -0.77 -2.88; H 3.00 -0.79 -0.82; C -3.20 0.08 -0.71; C -2.93 1.50 -0.04; C -1.45 2.39 1.77; C -0.78 -3.05 1.23; C 2.75 -0.09 2.03; C -2.16 -1.25 2.39; C -0.24 2.20 2.68; C -0.71 -3.39 -0.35"}, "highest_top": {"distance_from_the_lowest_site_Å": 2.8, "film's_bonds_changed_since_then": {"broken": {"C–H": 2}, "made": {"C–C": 2, "C–H": 1}}, "neighbours_Å": "H 1.66, H 1.82, C 2.14, H 2.17, H 2.19, C 2.32", "guest's_Bader_charge_e": 1.11, "cell's_moment_μB": 2.0, "guest's_Hirshfeld_moment_μB": 1.38, "highest_filled_level": {"over_the_film's_valence_edge_eV": 0.86, "share_on_the_guest": 0.38}, "film's_strain_energy_eV": 4.47, "atoms_within_3.6_Å_of_the_guest_xyz": "H 0.37 -0.89 -1.34; H 0.58 -1.71 -0.26; C -1.39 -0.13 1.62; H 1.14 1.63 -0.86; H 2.12 0.50 0.22; C -1.96 -0.18 -1.22; C -0.38 -2.45 0.31; C 1.99 1.55 -0.15; C -1.58 1.36 1.56; C -0.51 -1.06 2.46; H 1.09 1.03 2.40; C -0.17 -2.20 1.79; C -2.64 -1.28 -0.25; C -1.66 -2.43 -0.42; C -0.60 2.29 1.90; C -1.46 -0.54 -2.61; C 0.86 2.07 2.14; C -2.69 -0.88 1.30; C -2.72 1.01 -1.30; H -0.59 1.40 -2.81; C 1.81 2.51 0.98; C 1.03 0.09 -3.08; C -0.46 0.43 -3.30; H 1.29 -0.96 -2.98"}, "hops": [{"top_eV": 2.0, "neighbours_at_the_top_Å": "H 1.72, C 2.10, C 2.17, C 2.17, C 2.18, C 2.21, C 2.24", "next_site_eV": 0.84, "neighbours_there_Å": "H 1.69, C 2.14, C 2.15, C 2.20, C 2.21, C 2.23, C 2.29, C 2.35", "guest_moves_Å": 0.7, "film's_largest_move_Å": 1.4, "lesser_sites_passed": 3}, {"top_eV": 4.44, "neighbours_at_the_top_Å": "H 1.66, H 1.82, C 2.14, H 2.17, H 2.19, C 2.32", "next_site_eV": 2.58, "neighbours_there_Å": "H 1.68, H 1.74, H 2.04, C 2.22, C 2.22, C 2.29, C 2.41", "guest_moves_Å": 3.3, "film's_largest_move_Å": 3.0, "lesser_sites_passed": 1}, {"top_eV": 3.3, "neighbours_at_the_top_Å": "H 1.72, H 1.79, H 2.06, C 2.16, C 2.19, C 2.23", "next_site_eV": 2.8, "neighbours_there_Å": "H 1.74, H 2.01, H 2.04, C 2.13, C 2.13, C 2.27", "guest_moves_Å": 0.4, "film's_largest_move_Å": 3.2, "lesser_sites_passed": 1}, {"top_eV": 3.66, "neighbours_at_the_top_Å": "H 1.74, C 2.08, H 2.38", "next_site_eV": 2.54, "neighbours_there_Å": "H 1.69, C 2.09, C 2.12, H 2.15, C 2.18", "guest_moves_Å": 4.7, "film's_largest_move_Å": 3.6, "lesser_sites_passed": 3}, {"top_eV": 3.61, "top_is": "the highest point of a pull or a band, as no saddle converged", "neighbours_at_the_top_Å": "H 1.71, H 2.13, H 2.13, C 2.15, H 2.22", "next_site_eV": 2.91, "neighbours_there_Å": "H 1.71, C 2.04, H 2.15, C 2.15, C 2.88", "guest_moves_Å": 2.9, "film's_largest_move_Å": 4.3, "lesser_sites_passed": 1}, {"top_eV": 4.17, "neighbours_at_the_top_Å": "H 1.71, C 2.07, H 2.08, H 2.17, H 2.20, C 2.31, C 2.32", "next_site_eV": 3.7, "neighbours_there_Å": "H 1.74, H 1.96, C 2.10, C 2.16, C 2.18, H 2.19, H 2.34", "guest_moves_Å": 1.2, "film's_largest_move_Å": 2.0, "lesser_sites_passed": 1}], "film's_bonds_changed_at_the_end": {"broken": {"C–H": 2}, "made": {"C–C": 2, "C–H": 1}}, "lasting_change_in_the_film_eV": -1.78}}}, "doubts": ["Some of these results are doubtful; see the notes after them."], "notes_on_the_results": {"doubts": ["At the highest top in cell 1, the state in HSE06 and DD-PBE0 has a moment of about 2 μB, but the structure was found with 0.", "In cell 1 the single points put the barrier far from the search's own, so an electronic state probably differs.", "At the lowest site in cell 2, the state in r²SCAN, r²SCAN+rVV10, PBEsol, HSE06 and DD-PBE0 has a moment of about 0 μB, but the structure was found with 2.", "At the lowest site in cell 2, the program questions the state or energy in r²SCAN, r²SCAN+rVV10 and PBEsol (cancelled_moments)."]}, "run_times": ["further relaxations at one charge, in r²SCAN at the searches' cutoff, in our DFT code, 2 runs (151 atoms): 96 to 126 s each on one H100.", "a stretch of the search for hops, in r²SCAN at the searches' cutoff, in our DFT code, 5 runs (151 atoms): 377 to 2,035 s each on one H100.", "searches for saddles and their ends with a learned potential, and not DFT, 4 runs (151 atoms): 689 to 886 s each on one shared H100.", "saddles from proposed paths, in r²SCAN at the searches' cutoff, in our DFT code, 2 runs (151 atoms): 285 to 689 s each on one H100.", "bands that could complete a lower chain, in r²SCAN at the searches' cutoff, in our DFT code (151 atoms): 136 s on one H100.", "single points in r²SCAN, with the search for lower states, in our DFT code, 8 runs (150 to 151 atoms): 178 to 925 s each on 8 vCPUs (AMD EPYC, AMD EPYC 9755, Intel Xeon).", "single points in r²SCAN, then r²SCAN+rVV10, then PBEsol, with the search for lower states, in our DFT code, 4 runs (151 atoms): 153 to 436 s each on 8 vCPUs (AMD EPYC, Intel Xeon 6975P-C).", "single points in HSE06, then DD-PBE0, with the search for lower states, in our DFT code, 4 runs (151 atoms): 23 to 55 s each on one H100.", "relaxations of the film with the guest taken out, in r²SCAN at the searches' cutoff, in our DFT code, 2 runs (150 atoms): 329 to 363 s each on 4 vCPUs (AMD EPYC 9755)."]}